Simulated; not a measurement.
{"material": "amorphous Sb₅₀Te₅₀", "family": "selector and phase-change alloys", "design": {"base": "Te", "second": "Sb", "second_percent": 50, "third": null, "third_percent": 0, "fourth": null, "fourth_percent": 0}, "nominal_atomic_percent": {"Sb": 50.0, "Te": 50.0}, "method": "One cell of this glass, which learned potentials quenched from the melt and DFT then relaxed. One cell's values scatter about the glass's. The melts were cooled under a load, which was chosen to bring six trial glasses near their measured densities. So fast a quench leaves more disorder than a real glass has, and the composition may really crystallise or unmix. The cells were relaxed in r²SCAN+rVV10 at one k-point, without spin, first by VASP and then more tightly by our DFT code, which moved this cell's atoms by up to 0.42 Å. The density, the neighbours, the spectrum and HSE06's levels are our DFT code's, of the cells as it left them. The moduli, the formation energy and any dielectric constant are VASP's, of the cells as VASP had left them. A cell counts as relaxed if no force is over 0.15 eV/Å. A learned potential proposes how the ions follow a strain or a field, and directions in which it slides are pinned. That can leave one cell's modulus a fifth too high. The moduli are Voigt's averages, an upper bound. Neighbours are counted within 0.4 Å of the sum of their covalent radii but not across four-membered rings, and their means are over the atoms. The mean bond length averages each kind of bond's median. The formation energy is from the elements' crystals and molecules, whose runs had their own cutoff and k-meshes, with no correction. The electrons' responses are plain r²SCAN's. The spectrum is our DFT code's, of independent electrons on a 2×2×2 mesh, with the empty bands raised by HSE06's shift. Tauc's line is fitted where α is 100,000 to 400,000 per cm. The index is at 1550 nm, from that spectrum alone. The index leaves out the defects' absorption, below the Tauc gap or under 0.25 eV in r²SCAN. A nearly gapless cell's index can be a fifth from the others'. The gap between a cell's HSE06 levels is left out where its gap at Γ in r²SCAN+rVV10 is under 0.25 eV, as such a cell may have a lower state with spin.", "check_against_measurements": {"summary": "Against measurements on chalcogenide films and glasses, this method's mean error, and its root-mean-square error in a change, were: density 3% low and 4% (32 cases, and 1 with no value); Young's modulus 14% low and 20% (32 cases); index 7% high and 11% (18 cases); dielectric constant κ 4% high and 24% (8 cases, and 2 with no value); Tauc gap 22% low and 29% (27 cases). Over amorphous materials of all sorts, they were 1% high and 2% for 50 bond lengths, and 1% high and 13% for 53 coordination numbers. Between like materials the Tauc gap did no better than predicting no change. There were too few cases to judge dielectric constant κ. No formation energy or thermal conductivity was compared. The check didn't have our DFT code's relaxation, spectra and levels, so the errors with those are untested.", "properties": {"density": {"bar": "met", "least_change_taken_as_resolved": "10%"}, "Young's modulus": {"bar": "missed, with an error in a change of 20%, against a bar of 13% and 44% for predicting no change", "least_change_taken_as_resolved": "22%"}, "refractive index": {"bar": "missed, with an error in a change of 11%, against a bar of 3.5% and 22% for predicting no change", "least_change_taken_as_resolved": "13%"}, "mean bond length": {"bar": "missed, with an error in a change of 2.7% among films, against a bar of 2% and 22% for predicting no change", "least_change_taken_as_resolved": "4%"}, "mean coordination number": {"bar": "missed, with an error in a change of 13% (15% among films), against a bar of 10% and 69% for predicting no change", "least_change_taken_as_resolved": "17%"}}, "failed": {"Tauc gap, between like materials": "an error in a change of 29%, against a bar of 9% and 24% for predicting no change"}}, "atoms_in_the_cell": {"Sb": 50, "Te": 50}, "density_g_per_cm3": 5.97, "youngs_modulus_gpa": null, "mean_coordination": 2.72, "mean_bond_length_angstrom": 2.892, "formation_energy_ev_per_atom": 0.023, "refractive_index": 5.03, "tauc_gap_ev": 0.653, "bulk_modulus_gpa": null, "shear_modulus_gpa": null, "hse06_gap_between_levels_at_gamma_ev": null, "failures": ["It gave no response to a field. As VASP had left it, its gap in r²SCAN is under 0.25 eV, which is too narrow for a finite field."], "structure_from_the_learned_potential": {"cubic_cell_side_angstrom": 14.939, "positions_angstrom": {"Sb": [[9.928, 11.445, 13.533], [3.626, 1.108, 9.458], [2.147, 14.819, 13.53], [9.633, 12.804, 8.898], [4.032, 11.67, 0.033], [7.117, 9.442, 3.249], [11.623, 1.872, 9.887], [10.301, 10.657, 10.756], [1.834, 13.83, 9.572], [5.75, 1.978, 12.528], [5.898, 14.663, 10.642], [9.168, 14.86, 0.391], [11.362, 13.935, 13.597], [9.932, 0.085, 11.315], [11.131, 7.32, 6.447], [0.746, 7.889, 9.157], [5.685, 1.314, 6.785], [14.258, 2.256, 11.12], [10.688, 5.35, 0.756], [4.631, 7.727, 0.474], [8.069, 3.843, 9.914], [12.279, 10.406, 4.177], [10.669, 8.253, 0.826], [8.262, 5.585, 13.857], [11.947, 14.771, 3.6], [1.974, 5.228, 13.651], [1.446, 0.072, 5.262], [4.679, 12.476, 3.917], [0.413, 11.886, 2.015], [13.073, 9.772, 8.174], [5.215, 6.671, 10.867], [13.166, 6.122, 11.462], [12.857, 2.833, 6.312], [13.477, 9.929, 13.255], [8.652, 13.349, 5.4], [8.681, 2.435, 3.516], [1.993, 3.327, 7.768], [9.165, 5.242, 3.233], [4.68, 2.127, 1.858], [8.857, 4.75, 7.282], [2.289, 3.719, 1.196], [6.481, 6.962, 5.038], [6.987, 10.063, 11.819], [0.024, 11.837, 7.437], [11.616, 5.045, 4.775], [2.474, 7.21, 3.93], [0.973, 4.649, 3.992], [13.079, 2.671, 13.737], [3.903, 10.237, 7.058], [13.683, 8.398, 5.723]], "Te": [[14.741, 14.542, 11.859], [5.048, 5.476, 13.485], [5.307, 4.217, 9.456], [9.891, 12.755, 2.948], [7.012, 3.703, 1.132], [13.305, 13.678, 1.226], [10.546, 10.682, 7.118], [4.33, 9.566, 13.012], [6.434, 14.851, 4.306], [9.856, 8.548, 3.626], [6.506, 12.227, 1.705], [11.083, 4.153, 11.971], [11.362, 7.996, 12.609], [0.505, 1.628, 0.58], [14.214, 1.886, 3.984], [2.763, 14.274, 2.604], [2.767, 2.303, 11.958], [0.174, 1.108, 7.944], [11.586, 5.735, 8.719], [6.486, 10.949, 9.287], [3.655, 13.453, 7.143], [7.873, 1.071, 8.691], [14.914, 5.117, 6.696], [12.15, 14.162, 8.56], [13.995, 5.31, 14.192], [7.718, 7.336, 7.648], [7.38, 12.607, 13.125], [8.72, 1.851, 13.196], [3.124, 2.474, 5.188], [5.173, 0.275, 14.721], [1.524, 10.37, 5.509], [3.407, 10.037, 2.303], [1.955, 5.6, 10.282], [4.577, 5.743, 2.743], [2.648, 9.93, 9.536], [6.591, 3.783, 5.623], [3.963, 7.171, 6.435], [0.531, 8.326, 12.009], [10.22, 1.333, 5.781], [10.893, 1.806, 1.646], [8.115, 6.779, 11.016], [13.912, 12.831, 4.985], [13.471, 5.727, 2.809], [1.778, 7.536, 0.415], [3.651, 12.967, 11.716], [7.121, 10.861, 5.678], [13.824, 9.445, 1.963], [1.071, 11.792, 14.191], [7.887, 8.185, 0.019], [12.921, 11.667, 11.067]]}}, "structure_relaxed_by_dft": {"cubic_cell_side_angstrom": 15.137, "positions_angstrom": {"Sb": [[10.04, 11.607, 13.721], [3.766, 1.343, 9.536], [2.081, 15.089, 13.525], [9.861, 12.956, 9.113], [4.065, 11.818, 15.132], [7.299, 9.518, 3.312], [11.754, 1.87, 9.979], [10.464, 10.77, 10.955], [1.985, 14.201, 9.554], [5.837, 2.038, 12.699], [5.969, 14.972, 10.745], [9.399, 14.988, 0.304], [11.604, 14.017, 13.708], [10.161, 0.034, 11.474], [11.265, 7.376, 6.484], [0.814, 8.164, 9.251], [5.879, 1.374, 6.915], [14.334, 2.325, 11.27], [10.881, 5.211, 0.904], [4.608, 7.808, 0.367], [8.14, 4.086, 10.139], [12.372, 10.66, 4.255], [10.731, 8.126, 0.858], [8.471, 5.256, 14.389], [12.061, 14.854, 3.709], [2.012, 5.199, 13.858], [1.373, 0.357, 5.226], [4.631, 12.651, 3.927], [0.432, 12.091, 2.1], [13.286, 9.89, 8.195], [5.352, 6.858, 11.024], [13.3, 6.116, 11.608], [12.945, 2.91, 6.342], [13.723, 9.947, 13.412], [8.626, 13.448, 5.523], [8.862, 2.402, 3.638], [1.92, 3.494, 7.84], [9.373, 5.192, 3.319], [4.59, 1.953, 1.789], [8.982, 4.971, 7.486], [2.255, 3.62, 1.165], [6.629, 6.992, 5.022], [7.045, 10.164, 12.181], [0.112, 11.932, 7.526], [11.859, 5.159, 4.76], [2.571, 7.144, 3.817], [0.934, 4.696, 4.04], [13.186, 2.684, 13.879], [3.99, 10.721, 7.577], [13.786, 8.552, 5.711]], "Te": [[14.93, 14.781, 11.79], [5.07, 5.643, 13.638], [5.397, 4.424, 9.552], [9.957, 12.865, 3.125], [7.14, 3.543, 1.179], [13.361, 13.755, 1.342], [10.807, 10.904, 7.24], [4.365, 9.716, 13.114], [6.45, 15.003, 4.419], [10.016, 8.671, 3.699], [6.463, 12.583, 1.811], [11.181, 4.236, 12.066], [11.624, 8.02, 12.915], [0.383, 1.592, 0.404], [14.294, 1.908, 3.989], [2.77, 14.659, 2.633], [2.853, 2.407, 12.042], [0.176, 1.241, 7.963], [11.759, 5.809, 8.794], [6.762, 10.954, 9.587], [3.839, 13.595, 7.299], [7.961, 1.154, 8.801], [15.106, 5.317, 6.673], [12.363, 14.319, 8.86], [14.201, 5.297, 14.31], [7.66, 7.463, 7.675], [7.483, 12.734, 13.41], [8.863, 1.755, 13.366], [3.167, 2.62, 5.308], [5.191, 0.244, 14.778], [1.682, 10.237, 5.928], [3.307, 10.289, 2.237], [2.121, 5.88, 10.185], [4.609, 5.703, 2.54], [2.405, 10.409, 9.89], [6.792, 3.776, 5.702], [4.105, 7.245, 6.215], [0.547, 8.318, 12.114], [10.417, 1.386, 5.921], [11.066, 1.676, 1.729], [8.211, 6.822, 11.173], [14.138, 12.949, 5.112], [13.769, 5.95, 2.852], [1.761, 7.553, 0.329], [3.664, 13.223, 11.726], [7.058, 11.021, 5.668], [13.939, 9.713, 2.037], [1.11, 12.128, 14.442], [7.974, 7.921, 0.192], [13.095, 11.725, 11.281]]}}, "structure_as_vasp_had_left_it": {"cubic_cell_side_angstrom": 15.124, "positions_angstrom": {"Sb": [[9.989, 11.589, 13.731], [3.773, 1.328, 9.532], [2.125, 15.081, 13.532], [9.83, 12.93, 9.112], [4.115, 11.764, 15.07], [7.234, 9.49, 3.295], [11.758, 1.908, 9.968], [10.488, 10.748, 10.963], [2.013, 14.145, 9.584], [5.866, 2.01, 12.712], [6.0, 14.938, 10.736], [9.398, 14.959, 0.311], [11.615, 13.964, 13.714], [10.186, 0.041, 11.455], [11.252, 7.453, 6.468], [0.725, 8.09, 9.274], [5.863, 1.368, 6.917], [14.362, 2.347, 11.249], [10.861, 5.206, 0.935], [4.581, 7.805, 0.352], [8.14, 4.079, 10.146], [12.403, 10.682, 4.182], [10.709, 8.135, 0.872], [8.432, 5.23, 14.405], [12.026, 14.88, 3.705], [1.972, 5.198, 13.811], [1.438, 0.3, 5.218], [4.707, 12.637, 3.94], [0.448, 12.052, 2.07], [13.259, 9.892, 8.187], [5.314, 6.824, 11.023], [13.254, 6.132, 11.6], [13.032, 2.912, 6.407], [13.71, 9.962, 13.441], [8.643, 13.524, 5.575], [8.833, 2.38, 3.622], [1.963, 3.463, 7.843], [9.334, 5.185, 3.344], [4.533, 1.928, 1.836], [9.019, 4.983, 7.503], [2.216, 3.627, 1.146], [6.596, 6.971, 5.041], [7.067, 10.155, 12.079], [0.096, 11.968, 7.541], [11.819, 5.153, 4.82], [2.518, 7.175, 3.898], [0.929, 4.644, 3.998], [13.174, 2.683, 13.852], [3.929, 10.64, 7.406], [13.795, 8.599, 5.683]], "Te": [[14.942, 14.782, 11.798], [5.021, 5.587, 13.627], [5.397, 4.389, 9.524], [9.921, 12.916, 3.154], [7.072, 3.579, 1.269], [13.335, 13.691, 1.326], [10.768, 10.902, 7.217], [4.39, 9.651, 13.023], [6.441, 15.024, 4.4], [9.962, 8.694, 3.718], [6.504, 12.543, 1.778], [11.152, 4.24, 12.044], [11.592, 8.043, 12.93], [0.362, 1.588, 0.393], [14.302, 1.904, 4.019], [2.758, 14.638, 2.614], [2.884, 2.409, 12.05], [0.196, 1.222, 7.961], [11.746, 5.862, 8.801], [6.731, 10.923, 9.482], [3.873, 13.571, 7.297], [7.997, 1.153, 8.787], [15.052, 5.222, 6.664], [12.355, 14.299, 8.906], [14.152, 5.308, 14.318], [7.676, 7.469, 7.677], [7.445, 12.745, 13.316], [8.892, 1.773, 13.371], [3.197, 2.619, 5.286], [5.224, 0.223, 14.814], [1.645, 10.55, 5.657], [3.356, 10.235, 2.225], [2.128, 5.858, 10.181], [4.581, 5.779, 2.586], [2.339, 10.371, 9.734], [6.829, 3.758, 5.701], [4.071, 7.203, 6.293], [0.556, 8.339, 12.147], [10.418, 1.234, 5.881], [11.044, 1.705, 1.689], [8.187, 6.812, 11.217], [14.053, 13.008, 5.129], [13.724, 5.921, 2.884], [1.727, 7.547, 0.321], [3.706, 13.195, 11.744], [7.017, 11.049, 5.63], [14.051, 9.61, 2.056], [1.155, 12.104, 14.423], [7.947, 7.907, 0.205], [13.107, 11.747, 11.282]]}}, "notes_on_the_results": {"why_null": "Values of hse06_gap_between_levels_at_gamma_ev that aren't known to be sound are left out. Values of youngs_modulus_gpa, bulk_modulus_gpa and shear_modulus_gpa that aren't known to be sound are left out."}, "run_times": ["melt and quench on a learned NEP in LAMMPS, and an anneal on PET-MAD-S 1.6, 6 runs (100 atoms): 1,160 to 1,489 s each on 4 vCPUs (AMD EPYC).", "r²SCAN+rVV10 relaxation in our DFT code, 5 runs (100 atoms): 143 to 884 s each on 8 vCPUs (AMD EPYC, Intel Xeon).", "r²SCAN optical spectrum and HSE06 levels in our DFT code, 5 runs (100 atoms): 145 to 417 s each on 16 vCPUs (AMD EPYC, Intel Xeon)."]}